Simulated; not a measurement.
{"material": "KTaO₃/BiAlO₃ on Ba₀.₅Pb₀.₅GeO₃(001)", "family": "junctions of perovskite oxides", "design": {"substrate": "Ba0.5Pb0.5GeO3", "face": "001", "first": "KTaO3", "second": "BiAlO3"}, "junction": "KTaO₃/BiAlO₃ on Ba₀.₅Pb₀.₅GeO₃(001)", "structure": "perovskite", "substrate": "Ba₀.₅Pb₀.₅GeO₃", "face": "(001)", "method": {"program": "dft", "version": "0.2.0 for most permittivities and relaxations of superlattices", "settings": "PAW at 520 eV. Each layer is relaxed in r²SCAN as a strained bulk crystal. Its band edges are those of a dielectric-dependent hybrid, which is PBE0 with its share of exact exchange set once to the inverse of the layer's electronic permittivity in r²SCAN. r²SCAN adds the shifts from a finer k-mesh and from spin–orbit coupling. The potentials at the atoms of an r²SCAN superlattice line up the two layers, whose middles are held while the interfaces relax, and the barriers are the mean of its two interfaces'."}, "check_against_measurements": {"summary": "The barrier for holes was compared with five measured junctions (Schafranek et al., 2011; Treske et al., 2015; Baniecki et al., 2017; Kim et al., 2019; Hoffmann et al., 2026), which are too few for a verdict. Two of the five are photoemission values that their authors think 0.3 and 0.4 eV too small, and two more junctions were left out since laboratories disagree. Its mean error was 0.58 eV in a value, more than the measured values' mean size of 0.34 eV, and 0.43 eV in a change between two junctions, which beats predicting no change (0.73 eV) only through one of the five. Two barriers calculated as 1.1 eV were measured as 0.16 and 0.30 eV, and one calculated as −0.54 eV as 0.15 eV. HSE06, which hadn't been chosen beforehand, did better on the same five, with 0.37 eV in a value and 0.16 eV in a change. The barrier for electrons did worse than predicting no change, with a mean error of 1.2 eV on six junctions, whose values were derived from valence offsets and gaps, or from tunnelling fits that their authors call underestimates (Kim et al., 2017 and 2019; Cho et al., 2021). Alloys and the gaps are unchecked.", "properties": {"barrier for holes": {"bar": "missed, with too few cases, an error in a change of 0.43 eV, against a bar of 0.35 and 0.73 for predicting no change, and an error in a value of 0.58 eV, against a bar of 0.17", "least_change_taken_as_resolved": "0.75 eV"}}, "failed": {"barrier for electrons": "an error in a change of 0.83 eV, against a bar of 0.13 and 0.27 for predicting no change"}}, "warnings": "An alloy is one small ordered cell, the interfaces are undoped, and the atoms don't vibrate. Whether a layer could be grown, or would relax its strain, separate or take another structure, is untested. Each bulk layer keeps a centre of inversion, so a ferroelectric is calculated unpolarised. The superlattice's free planes can polarise. In five junctions with a titanate, barring their moves in the plane changed the r²SCAN line-up by up to 0.05 eV. Relaxed in the DFT code's r²SCAN, eleven alloys' lattice constants lay from 0.1% below to 0.8% above the interpolated ones, so an alloy's strains can be out by that much. Two B cations in equal amounts are in rock-salt order, whose gap may be far from a random alloy's. The layers share an AO plane at one interface and a BO₂ plane at the other, and the barriers are the mean of the two. Those planes leave no charge even where the cations' valences differ, so any electron gas is left out.", "definitions": "The barrier for electrons is the second layer's conduction edge less the first's, and that for holes is the first's valence edge less the second's. Of the four methods, the last is the result, and the only one that the check against measurements speaks of. The substrate only sets the lattice in the plane. Strain is positive under tension, against a lattice that in an alloy is interpolated linearly between calculated ones.", "barriers_from_the_first_layer_into_the_second_eV": {"r²SCAN": {"electrons": 0.139, "holes": -0.345}, "HSE06": {"electrons": -0.102, "holes": -0.424}, "dielectric-dependent hybrid": {"electrons": -0.163, "holes": -0.575}, "that hybrid with spin–orbit coupling": {"electrons": -0.484, "holes": -0.523}}, "calculated_alignment": "straddling (type I)", "layers": [{"material": "KTaO₃", "is_an_ordered_model_of_an_alloy": false, "strains_along_the_cell_vectors_in_the_plane_percent": [-2.78, -2.78], "principal_strains_in_the_plane_percent": [-2.78, -2.78], "strain_along_the_growth_percent": 1.07, "mean_bonds_A": {"Ta–O": 1.965}, "mean_B_O_B_angles_degrees": {"in the plane": 180.0, "across the plane": 180.0}, "electronic_permittivity_r2scan": 4.85, "share_of_exact_exchange": 0.206, "orbitals_of_the_edges_r2scan": {"valence": {"O 2p": 0.999}, "conduction": {"Ta 5d": 1.0}}, "gap_eV": {"r²SCAN": 2.695, "HSE06": 3.657, "dielectric-dependent hybrid": 4.016, "that hybrid with spin–orbit coupling": 3.871}, "structure_before_relaxing_A": {"symbols": ["O", "O", "O", "O", "O", "O", "O", "O", "O", "O", "O", "O", "Ta", "Ta", "Ta", "Ta", "K", "K", "K", "K"], "cell": [[5.486, 0.0, 0.0], [0.0, 5.486, 0.0], [0.0, 0.0, 8.11625]], "positions": [[1.23435, 1.50865, -0.202917], [3.97735, 1.23435, 0.202917], [1.50865, 4.25165, -0.202917], [4.25165, 3.97735, 0.202917], [0.274286, 0.0, 2.029063], [2.468714, 2.743, 2.029063], [1.23435, 1.50865, 4.261042], [3.97735, 1.23435, 3.855209], [1.50865, 4.25165, 4.261042], [4.25165, 3.97735, 3.855209], [-0.274286, 0.0, 6.087188], [3.017286, 2.743, 6.087188], [0.0, 0.0, 0.0], [2.743, 2.743, 0.0], [0.0, 0.0, 4.058125], [2.743, 2.743, 4.058125], [2.743, 0.0, 2.029063], [0.0, 2.743, 2.029063], [2.743, 0.0, 6.087188], [0.0, 2.743, 6.087188]]}, "structure_after_relaxing_A": {"symbols": ["O", "O", "O", "O", "O", "O", "O", "O", "O", "O", "O", "O", "Ta", "Ta", "Ta", "Ta", "K", "K", "K", "K"], "cell": [[5.486, 0.0, 0.0], [0.0, 5.486, 0.0], [0.0, 0.0, 8.065454]], "positions": [[1.371022, 1.371978, 8.065549], [4.114022, 1.371022, -9.5e-05], [1.371978, 4.114978, 8.065549], [4.114978, 4.114022, -9.5e-05], [-0.000117, -1.4e-05, 2.016364], [2.743117, 2.742986, 2.016364], [1.371022, 1.371978, 4.032632], [4.114022, 1.371022, 4.032822], [1.371978, 4.114978, 4.032632], [4.114978, 4.114022, 4.032822], [5.486117, 1.4e-05, 6.049091], [2.742883, 2.743014, 6.049091], [-0.0, 0.0, 0.0], [2.743, 2.743, 0.0], [-0.0, 0.0, 4.032727], [2.743, 2.743, 4.032727], [2.743003, -3e-06, 2.016364], [-3e-06, 2.742997, 2.016364], [2.742997, 3e-06, 6.049091], [3e-06, 2.743003, 6.049091]]}}, {"material": "BiAlO₃", "is_an_ordered_model_of_an_alloy": false, "strains_along_the_cell_vectors_in_the_plane_percent": [2.54, 2.54], "principal_strains_in_the_plane_percent": [2.54, 2.54], "strain_along_the_growth_percent": -1.44, "mean_bonds_A": {"Al–O": 1.936}, "mean_B_O_B_angles_degrees": {"in the plane": 164.4, "across the plane": 159.8}, "electronic_permittivity_r2scan": 5.71, "share_of_exact_exchange": 0.175, "orbitals_of_the_edges_r2scan": {"valence": {"O 2s": 0.005, "O 2p": 0.839, "Al 3p": 0.007, "Bi 6s": 0.123, "Bi 6p": 0.025}, "conduction": {"O 2s": 0.123, "O 2p": 0.08, "Al 3s": 0.012, "Bi 6p": 0.784}}, "gap_eV": {"r²SCAN": 2.489, "HSE06": 3.131, "dielectric-dependent hybrid": 3.277, "that hybrid with spin–orbit coupling": 2.863}, "structure_before_relaxing_A": {"symbols": ["O", "O", "O", "O", "O", "O", "O", "O", "O", "O", "O", "O", "Al", "Al", "Al", "Al", "Bi", "Bi", "Bi", "Bi"], "cell": [[5.486, 0.0, 0.0], [0.0, 5.486, 0.0], [0.0, 0.0, 7.451912]], "positions": [[1.23435, 1.50865, -0.186323], [3.97735, 1.23435, 0.186323], [1.50865, 4.25165, -0.186323], [4.25165, 3.97735, 0.186323], [0.274262, 0.0, 1.862978], [2.468738, 2.743, 1.862978], [1.23435, 1.50865, 3.912279], [3.97735, 1.23435, 3.539633], [1.50865, 4.25165, 3.912279], [4.25165, 3.97735, 3.539633], [-0.274262, 0.0, 5.588934], [3.017262, 2.743, 5.588934], [0.0, 0.0, 0.0], [2.743, 2.743, 0.0], [0.0, 0.0, 3.725956], [2.743, 2.743, 3.725956], [2.743, 0.0, 1.862978], [0.0, 2.743, 1.862978], [2.743, 0.0, 5.588934], [0.0, 2.743, 5.588934]]}, "structure_after_relaxing_A": {"symbols": ["O", "O", "O", "O", "O", "O", "O", "O", "O", "O", "O", "O", "Al", "Al", "Al", "Al", "Bi", "Bi", "Bi", "Bi"], "cell": [[5.486, 0.0, 0.0], [0.0, 5.486, 0.0], [0.0, 0.0, 7.455917]], "positions": [[1.410238, 1.333996, 7.195375], [4.153238, 1.409004, 0.260542], [1.332762, 4.076996, 7.195375], [4.075762, 4.152004, 0.260542], [0.303736, 0.135475, 1.863979], [2.439264, 2.878475, 1.863979], [1.410238, 1.333996, 3.9885], [4.153238, 1.409004, 3.467416], [1.332762, 4.076996, 3.9885], [4.075762, 4.152004, 3.467416], [5.182264, -0.135475, 5.591937], [3.046736, 2.607525, 5.591937], [0.0, 0.0, 0.0], [2.743, 2.743, 0.0], [-0.0, 0.0, 3.727958], [2.743, 2.743, 3.727958], [2.837668, -0.307416, 1.863979], [-0.094668, 2.435584, 1.863979], [2.648332, 0.307416, 5.591937], [0.094668, 3.050416, 5.591937]]}}], "superlattice": {"thicknesses_A": {"BiAlO₃": 20.5, "KTaO₃": 26.2}, "atoms_held": [1, 3, 6, 8, 11, 14, 17, 20, 23, 26, 29, 31, 34, 36, 39, 42, 45, 48, 51, 53, 56, 59, 63, 66, 70, 73, 76, 79, 82, 85, 89, 92, 95, 98, 102, 105, 108, 111, 115, 118], "structure_before_relaxing_A": {"symbols": ["O", "O", "O", "O", "O", "O", "O", "O", "O", "O", "O", "O", "O", "O", "O", "O", "O", "O", "O", "O", "O", "O", "O", "O", "O", "O", "O", "O", "O", "O", "O", "O", "O", "Al", "Al", "Al", "Al", "Al", "Al", "Al", "Al", "Al", "Al", "Al", "Bi", "Bi", "Bi", "Bi", "Bi", "Bi", "Bi", "Bi", "Bi", "Bi", "Bi", "O", "O", "O", "O", "O", "O", "O", "O", "O", "O", "O", "O", "O", "O", "O", "O", "O", "O", "O", "O", "O", "O", "O", "O", "O", "O", "O", "O", "O", "O", "O", "O", "O", "O", "O", "O", "O", "O", "O", "Ta", "Ta", "Ta", "Ta", "Ta", "Ta", "Ta", "Ta", "Ta", "Ta", "Ta", "Ta", "Ta", "K", "K", "K", "K", "K", "K", "K", "K", "K", "K", "K", "K", "K"], "cell": [[5.486, 0.0, 0.0], [0.0, 5.486, 0.0], [0.0, 0.0, 46.716497]], "positions": [[1.410238, 1.333996, 46.455956], [1.410238, 1.333996, 7.195375], [1.410238, 1.333996, 14.651292], [4.153238, 1.409004, 7.716459], [4.153238, 1.409004, 15.172376], [1.332762, 4.076996, 46.455956], [1.332762, 4.076996, 7.195375], [1.332762, 4.076996, 14.651292], [4.075762, 4.152004, 7.716459], [4.075762, 4.152004, 15.172376], [0.303736, 0.135475, 1.863979], [0.303736, 0.135475, 9.319896], [0.303736, 0.135475, 16.775813], [2.439264, 2.878475, 1.863979], [2.439264, 2.878475, 9.319896], [2.439264, 2.878475, 16.775813], [1.410238, 1.333996, 3.9885], [1.410238, 1.333996, 11.444417], [1.410238, 1.333996, 18.900334], [4.153238, 1.409004, 3.467416], [4.153238, 1.409004, 10.923333], [4.153238, 1.409004, 18.37925], [1.332762, 4.076996, 3.9885], [1.332762, 4.076996, 11.444417], [1.332762, 4.076996, 18.900334], [4.075762, 4.152004, 3.467416], [4.075762, 4.152004, 10.923333], [4.075762, 4.152004, 18.37925], [5.182264, 5.350525, 5.591937], [5.182264, 5.350525, 13.047854], [3.046736, 2.607525, 5.591937], [3.046736, 2.607525, 13.047854], [3.046736, 2.607525, 20.503771], [0.0, 0.0, 0.0], [0.0, 0.0, 7.455917], [0.0, 0.0, 14.911834], [2.743, 2.743, 7.455917], [2.743, 2.743, 14.911834], [0.0, 0.0, 3.727958], [0.0, 0.0, 11.183875], [0.0, 0.0, 18.639792], [2.743, 2.743, 3.727958], [2.743, 2.743, 11.183875], [2.743, 2.743, 18.639792], [2.837668, 5.178584, 1.863979], [2.837668, 5.178584, 9.319896], [2.837668, 5.178584, 16.775813], [5.391332, 2.435584, 1.863979], [5.391332, 2.435584, 9.319896], [5.391332, 2.435584, 16.775813], [2.648332, 0.307416, 5.591937], [2.648332, 0.307416, 13.047854], [0.094668, 3.050416, 5.591937], [0.094668, 3.050416, 13.047854], [0.094668, 3.050416, 20.503771], [1.371022, 1.371978, 22.52023], [1.371022, 1.371978, 30.585684], [1.371022, 1.371978, 38.651138], [4.114022, 1.371022, 22.52004], [4.114022, 1.371022, 30.585494], [4.114022, 1.371022, 38.650948], [4.114022, 1.371022, 46.716402], [1.371978, 4.114978, 22.52023], [1.371978, 4.114978, 30.585684], [1.371978, 4.114978, 38.651138], [4.114978, 4.114022, 22.52004], [4.114978, 4.114022, 30.585494], [4.114978, 4.114022, 38.650948], [4.114978, 4.114022, 46.716402], [5.485883, 5.485986, 24.536499], [5.485883, 5.485986, 32.601953], [5.485883, 5.485986, 40.667407], [2.743117, 2.742986, 24.536499], [2.743117, 2.742986, 32.601953], [2.743117, 2.742986, 40.667407], [1.371022, 1.371978, 26.552767], [1.371022, 1.371978, 34.618221], [1.371022, 1.371978, 42.683675], [4.114022, 1.371022, 26.552957], [4.114022, 1.371022, 34.618411], [4.114022, 1.371022, 42.683865], [1.371978, 4.114978, 26.552767], [1.371978, 4.114978, 34.618221], [1.371978, 4.114978, 42.683675], [4.114978, 4.114022, 26.552957], [4.114978, 4.114022, 34.618411], [4.114978, 4.114022, 42.683865], [0.000117, 1.4e-05, 20.503772], [0.000117, 1.4e-05, 28.569226], [0.000117, 1.4e-05, 36.63468], [0.000117, 1.4e-05, 44.700134], [2.742883, 2.743014, 28.569226], [2.742883, 2.743014, 36.63468], [2.742883, 2.743014, 44.700134], [0.0, 0.0, 22.520135], [0.0, 0.0, 30.585589], [0.0, 0.0, 38.651043], [2.743, 2.743, 22.520135], [2.743, 2.743, 30.585589], [2.743, 2.743, 38.651043], [2.743, 2.743, -0.0], [0.0, 0.0, 26.552862], [0.0, 0.0, 34.618316], [0.0, 0.0, 42.68377], [2.743, 2.743, 26.552862], [2.743, 2.743, 34.618316], [2.743, 2.743, 42.68377], [2.743003, 5.485997, 24.536499], [2.743003, 5.485997, 32.601953], [2.743003, 5.485997, 40.667407], [5.485997, 2.742997, 24.536499], [5.485997, 2.742997, 32.601953], [5.485997, 2.742997, 40.667407], [2.742997, 3e-06, 20.503772], [2.742997, 3e-06, 28.569226], [2.742997, 3e-06, 36.63468], [2.742997, 3e-06, 44.700134], [3e-06, 2.743003, 28.569226], [3e-06, 2.743003, 36.63468], [3e-06, 2.743003, 44.700134]]}, "structure_after_relaxing_A": {"symbols": ["O", "O", "O", "O", "O", "O", "O", "O", "O", "O", "O", "O", "O", "O", "O", "O", "O", "O", "O", "O", "O", "O", "O", "O", "O", "O", "O", "O", "O", "O", "O", "O", "O", "Al", "Al", "Al", "Al", "Al", "Al", "Al", "Al", "Al", "Al", "Al", "Bi", "Bi", "Bi", "Bi", "Bi", "Bi", "Bi", "Bi", "Bi", "Bi", "Bi", "O", "O", "O", "O", "O", "O", "O", "O", "O", "O", "O", "O", "O", "O", "O", "O", "O", "O", "O", "O", "O", "O", "O", "O", "O", "O", "O", "O", "O", "O", "O", "O", "O", "O", "O", "O", "O", "O", "O", "Ta", "Ta", "Ta", "Ta", "Ta", "Ta", "Ta", "Ta", "Ta", "Ta", "Ta", "Ta", "Ta", "K", "K", "K", "K", "K", "K", "K", "K", "K", "K", "K", "K", "K"], "cell": [[5.486, 0.0, 0.0], [0.0, 5.486, 0.0], [0.0, 0.0, 46.716497]], "positions": [[1.338562, 1.368052, 46.627662], [1.410238, 1.333996, 7.195375], [1.307664, 1.373097, 14.69217], [4.153238, 1.409004, 7.716459], [3.991985, 1.249811, 15.040671], [1.372794, 4.166111, 46.63559], [1.332762, 4.076996, 7.195375], [1.332504, 4.086099, 14.68315], [4.075762, 4.152004, 7.716459], [4.090423, 4.07749, 15.132621], [0.247143, 0.144678, 1.893241], [0.303736, 0.135475, 9.319896], [-0.009783, 0.112945, 16.774257], [2.499411, 2.873333, 1.931258], [2.439264, 2.878475, 9.319896], [2.497406, 2.765444, 16.760482], [1.412603, 1.338424, 3.991968], [1.410238, 1.333996, 11.444417], [1.316544, 1.373311, 18.671794], [4.159071, 1.42546, 3.506422], [4.153238, 1.409004, 10.923333], [4.236009, 1.573797, 18.61986], [1.326939, 4.079426, 4.001036], [1.332762, 4.076996, 11.444417], [1.144096, 3.916522, 18.686397], [4.053669, 4.180773, 3.513739], [4.075762, 4.152004, 10.923333], [3.983184, 4.235637, 18.4952], [5.181881, 5.355339, 5.607841], [5.182264, 5.350525, 13.047854], [3.046185, 2.613728, 5.611968], [3.046736, 2.607525, 13.047854], [2.659652, 2.73067, 20.547676], [0.031567, -0.036324, -0.076114], [0.0, 0.0, 7.455917], [-0.011364, 0.006608, 14.872753], [2.743, 2.743, 7.455917], [2.789543, 2.724506, 14.903539], [-0.015912, -0.010626, 3.756285], [0.0, 0.0, 11.183875], [0.006304, -0.108892, 18.659898], [2.766804, 2.754794, 3.777779], [2.743, 2.743, 11.183875], [2.781527, 2.771127, 18.638511], [2.83767, 5.176314, 1.875961], [2.837668, 5.178584, 9.319896], [3.11644, 5.293597, 16.683634], [5.434281, 2.365548, 1.881983], [5.391332, 2.435584, 9.319896], [5.747289, 2.476372, 16.835198], [2.651965, 0.289118, 5.59807], [2.648332, 0.307416, 13.047854], [0.097252, 3.033296, 5.606241], [0.094668, 3.050416, 13.047854], [0.153293, 2.493107, 20.203666], [1.210577, 1.512217, 22.519778], [1.371022, 1.371978, 30.585684], [1.36875, 1.380789, 38.644529], [3.979974, 1.26018, 22.56638], [4.114022, 1.371022, 30.585494], [4.103335, 1.369712, 38.65702], [4.177227, 1.414144, 46.906798], [1.466034, 4.232684, 22.553611], [1.371978, 4.114978, 30.585684], [1.379854, 4.115413, 38.644856], [4.205579, 4.004911, 22.504961], [4.114978, 4.114022, 30.585494], [4.114444, 4.104283, 38.657292], [4.104586, 4.201222, 46.917983], [5.471988, 5.483283, 24.550859], [5.485883, 5.485986, 32.601953], [5.501309, 5.485571, 40.660038], [2.727217, 2.74677, 24.553568], [2.743117, 2.742986, 32.601953], [2.720427, 2.741607, 40.65758], [1.369031, 1.362243, 26.561466], [1.371022, 1.371978, 34.618221], [1.366986, 1.377502, 42.721405], [4.112965, 1.378616, 26.56564], [4.114022, 1.371022, 34.618411], [4.105786, 1.368653, 42.65772], [1.352475, 4.106565, 26.568421], [1.371978, 4.114978, 34.618221], [1.374778, 4.114223, 42.720107], [4.097131, 4.122642, 26.56373], [4.114978, 4.114022, 34.618411], [4.112952, 4.108099, 42.656396], [-0.024368, 0.095828, 20.548516], [-0.005498, 0.000624, 28.57351], [0.000117, 1.4e-05, 36.63468], [-0.075236, -0.004246, 44.722688], [2.737499, 2.742529, 28.574884], [2.742883, 2.743014, 36.63468], [2.827382, 2.740353, 44.683351], [-0.008024, -0.026956, 22.552452], [0.0, 0.0, 30.585589], [0.000222, -0.000326, 38.711211], [2.74332, 2.728096, 22.524927], [2.743, 2.743, 30.585589], [2.74063, 2.74261, 38.590608], [2.666439, 2.726749, -0.152905], [-0.010399, -0.000551, 26.573886], [0.0, 0.0, 34.618316], [-0.009861, -0.000733, 42.809789], [2.732456, 2.742889, 26.55778], [2.743, 2.743, 34.618316], [2.741308, 2.742177, 42.572149], [2.729706, 5.483724, 24.570967], [2.743003, 5.485997, 32.601953], [2.741353, 5.485066, 40.663687], [5.472753, 2.738216, 24.563756], [5.485997, 2.742997, 32.601953], [5.482151, 2.742261, 40.663797], [2.747645, -0.024932, 20.472615], [2.737804, -4.7e-05, 28.577653], [2.742997, 3e-06, 36.63468], [2.737375, -0.004064, 44.701344], [-0.005145, 2.742855, 28.57739], [3e-06, 2.743003, 36.63468], [-0.012111, 2.744812, 44.702821]]}}, "run_times": ["r²SCAN relaxation of a strained layer in the DFT code, 4 runs (20 atoms): 29 to 107 s each on 16 vCPUs (Intel Xeon).", "r²SCAN bands and permittivity of a strained layer in the DFT code, 2 runs (20 atoms): 54 to 109 s each on 16 vCPUs (Intel Xeon).", "r²SCAN, HSE06, dielectric-dependent hybrid and spin–orbit levels of a strained layer in the DFT code, 2 runs (20 atoms): 101 to 123 s each on 16 vCPUs (Intel Xeon).", "r²SCAN relaxation of the superlattice (120 atoms): 312 s on 16 vCPUs (Intel Xeon)."]}